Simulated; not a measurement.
{"formula": "Rb4Ce3ScS8", "space_group": "R-3m", "property": "band gap", "method": {"name": "HSE06, without phonons or spin–orbit coupling", "program": "dft", "known_error": "We have no test on such magnets, and in our tests on 44 magnetic insulators of 3d metals HSE06 missed the measured gap by 0.7 eV on average."}, "notes": ["The remaining notes are on the crystal's structure and ground state.", "r²SCAN leaves the 4f electron of trivalent Ce at the Fermi level, which can make an insulator a metal. A partly filled 4f shell has several states in r²SCAN, and a calculation can end in one that is up to 0.1 eV per atom above the lowest.", "r²SCAN+rVV10 can choose the wrong magnetic order, or give one to a crystal that really has none."], "caution": "The crystal's structure or ground state is in some doubt; see the notes after the results.", "values": {"band_gap_eV": 2.76, "gap_type": null, "least_direct_gap_eV": null}, "structure": {"cell": {"a": 8.285, "c": 22.803}, "sites": [["Rb", "3a", 0, 0, 0], ["Rb", "9e", 0.5, 0, 0], ["Ce", "9d", 0.5, 0, 0.5], ["Sc", "3b", 0, 0, 0.5], ["S", "6c", 0, 0, 0.2341], ["S", "18h", 0.1567, 0.8433, 0.5643]], "relaxed_in": "r²SCAN+rVV10", "starting_structure": "a calculated one from the Alexandria database"}, "ground_state": {"method": "r²SCAN+rVV10", "program": "dft", "energy_above_hull_meV_per_atom": 24, "band_gap_eV": 0.58, "magnetic_order": "antiferromagnetic", "kind_of_order_is_decided_in_this_method": false}, "notes_on_the_results": {"notes": ["Whether the gap is direct is left open, since the calculated cell, of 32 atoms, is nearly 8 copies of a smaller one, whose bands it folds together.", "The remaining notes are on the crystal's structure and ground state.", "The magnetic order is undecided, since the states that were compared may fill their orbitals differently."]}, "run_times": {"this_property": ["HSE06 single point with band energies (32 atoms, 8 k-points, bands at 4 k-points, spin-polarised): 29 min on 32 vCPUs (Intel Xeon)."]}}